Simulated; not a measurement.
{"material": "CuAu(101) on MoN-ended MoN(11−20) (δ-MoN structure)", "family": "metal films on conducting carbides and nitrides", "design": {"metal": "CuAu(101)", "substrate": "MoN(11-20):MoN"}, "interface": "CuAu(101) on MoN-ended MoN(11−20) (δ-MoN structure)", "metal_structure": "L1₀", "model": "A clean film on a clean face, at 0 K. It is strained to a common cell with at least six of its atoms to a layer, and never to a smaller one or a multiple of that, even where the two lattices match, so it usually meets the face at many different sites. The work of adhesion is the work to part them, or twice the metal's surface energy if that is less. The contact angle follows from it by the Young–Dupré equation.", "method": "r²SCAN+rVV10 with PAW at 450 eV, in the DFT code. The learned potential PET-MAD searched for the face's reconstruction and the film's placing, and DFT relaxed the lowest that it found, with the ceramic's lower half held and the film's outer layers rigid. There is no dipole correction. Each material's crystal and surface energy, and an insulator's band edges, were calculated once beforehand, and aren't among this design's timed runs.", "check_against_measurements": {"summary": "The work of adhesion was compared with published wetting, mostly read at second hand (Samsonov 1980, Xiao 1996, Nicholas 1998, Frage 2002, and others). Nearly all is of liquid drops, whose works were divided by 0.78, the median ratio of the liquids' measured tensions to the calculated surface energies. Only six pairs on these crystals were scored, too few for a verdict. Changes between Ag, Cu, Co and Ni on TiN were 0.89 J/m² off, against 1.68 for predicting none. The one change of substrate was 2.7 J/m² off, against a single doubtful angle for Co on ZrN, so the least change is supported only for a change of metal. On TiN and TiC, Ag, Cu, Co and Sn came out 0.5 to 1.2 J/m² too high. Pairs that reacted in the laboratory or were disputed were left out, though some are allowed here, such as Co on TiC. The angle was not scored, and the height is unchecked. Those six are all on the rock salt structure. Two that were found later, Cu on Mo₂C and Ag on Ti₂SnC, were missed by 0.1 and 0.2 J/m². The second was calculated to wet fully, so its value is just twice silver's surface energy. The other structures are unchecked, as are films of Sb, Bi and compounds.", "properties": {"work of adhesion": {"bar": "missed, with an error in a change of 1.30 J/m² where at most 0.45 was allowed, on 4 independent changes where 8 were needed", "least_change_taken_as_resolved": "1.5 J/m²"}}}, "known_limit": "The work to part is the strained film's, while the metal's surface energy is the unstrained one. The contact angle, the cap on the work of adhesion and any interface energy therefore mix the two, and may be biased where the strain changes the film's area by over 5%, as it does in this cell. The size of that bias wasn't calculated.", "warnings": ["This face's ending names its highest atoms, or an ionic crystal's highest cation, which needn't make up its whole outer plane.", "To fit the cell, the film is strained by over 7% in one direction, far more than a thick film would hold. The work to part is that strained film's, while the metal's surface energy, which sets the contact angle and caps the work of adhesion, is the unstrained one.", "The film is perfectly ordered, and none of its elements is let gather at a face. Its contact angle is only formal."], "caution": "Some of these results are doubtful; see the notes after them.", "work_of_adhesion_J_per_m2": 2.78, "work_to_part_J_per_m2": 2.78, "work_to_part_before_sides_relax_J_per_m2": 3.32, "work_to_part_by_PET_MAD_J_per_m2": 2.24, "given_back_as_sides_relax_J_per_m2": {"film": 0.39, "ceramic": 0.15}, "contact_angle_degrees": 12, "metal_surface_energy_J_per_m2": 1.41, "ceramic_surface_energy_mean_of_both_faces_J_per_m2": 2.89, "first_layer_above_highest_ceramic_atom_angstrom": 2.07, "first_layer_to_nearest_ceramic_atom": {"Au–Mo": {"least_angstrom": 2.72, "mean_angstrom": 2.77, "film_atoms": 4, "film_atoms_near_the_least": 4, "near_means_within_angstrom": 0.35}, "Au–N": {"least_angstrom": 2.99, "mean_angstrom": 3.14, "film_atoms": 4, "film_atoms_near_the_least": 4, "near_means_within_angstrom": 0.35}, "Cu–Mo": {"least_angstrom": 2.67, "mean_angstrom": 2.73, "film_atoms": 4, "film_atoms_near_the_least": 4, "near_means_within_angstrom": 0.35}, "Cu–N": {"least_angstrom": 1.99, "mean_angstrom": 2.02, "film_atoms": 4, "film_atoms_near_the_least": 4, "near_means_within_angstrom": 0.35}}, "in_the_top_angstrom_of_a_cell_of_the_bare_face": "4 N and 4 Mo", "area_angstrom2": 55.8, "film_principal_strains": [0.08, 0.0009], "angle_as_laid_between_film_shortest_in_plane_bond_and_face_shortest_repeat_degrees": 0.0, "k_mesh": [5, 3, 1], "crystals": ["MoN is indexed in P63mc, with a = 5.723 Å, c = 5.630 Å, as DFT relaxed it. It started from the Crystallography Open Database's entry 1532798, which PET-MAD relaxed first.", "CuAu is indexed in P4/mmm, with a = 2.845 Å, c = 3.533 Å, as DFT relaxed it. It started from the Crystallography Open Database's entry 9004223, which PET-MAD relaxed first."], "structure_relaxed_by_PET_MAD": {"cell_angstrom": [[0.0, 5.63, 0.0], [-9.913, 0.0, 0.0], [0.0, 0.0, 27.886]], "elements": ["Mo", "Mo", "N", "N", "N", "N", "Mo", "Mo", "Mo", "N", "N", "N", "Mo", "Mo", "N", "Mo", "Mo", "Mo", "N", "N", "N", "N", "Mo", "Mo", "N", "N", "N", "Mo", "Mo", "Mo", "Mo", "N", "Mo", "Mo", "N", "N", "N", "N", "Mo", "Mo", "N", "N", "Mo", "N", "Mo", "Mo", "Mo", "N", "Cu", "Cu", "Cu", "Cu", "Au", "Au", "Au", "Au", "Cu", "Cu", "Cu", "Cu", "Au", "Au", "Au", "Au", "Cu", "Cu", "Cu", "Cu", "Au", "Au", "Au", "Au", "Cu", "Cu", "Cu", "Cu", "Au", "Au", "Au", "Au"], "positions_angstrom": [[-7.475, 2.851, 6.731], [-2.439, 0.038, 6.731], [-3.948, 1.352, 6.703], [-5.965, 4.166, 6.704], [-2.324, 4.293, 5.5], [-7.59, 1.477, 5.5], [-7.416, 0.028, 6.699], [-2.496, 2.845, 6.699], [-4.79, 2.734, 7.994], [-6.64, 1.51, 8.051], [-3.273, 4.325, 8.051], [-8.922, 4.244, 6.776], [-9.874, 0.001, 8.04], [-0.04, 2.817, 8.04], [-0.991, 1.43, 6.777], [-5.124, 5.549, 7.994], [-2.546, 2.806, 9.38], [-7.367, 5.621, 9.38], [-9.088, 1.361, 9.497], [-0.826, 4.176, 9.497], [-5.782, 4.176, 9.498], [-4.131, 1.361, 9.498], [-2.41, 5.621, 9.615], [-7.503, 2.806, 9.615], [-1.655, 1.52, 10.896], [-8.254, 4.335, 10.895], [-3.29, 4.16, 10.899], [-9.797, 2.815, 10.89], [-4.938, -0.018, 10.901], [-4.972, 2.798, 10.893], [-0.115, 5.629, 10.889], [-6.618, 1.348, 10.896], [-7.501, 2.825, 12.323], [-2.413, 0.008, 12.323], [-4.091, 1.385, 12.333], [-5.817, 4.198, 12.336], [-0.845, 4.165, 12.317], [-9.068, 1.353, 12.312], [-7.39, 5.633, 12.492], [-2.516, 2.815, 12.5], [-6.535, 1.534, 13.661], [-8.333, 4.18, 13.676], [-4.846, 2.885, 13.66], [-3.369, 4.333, 13.667], [0.018, -0.049, 13.645], [-9.92, 2.767, 13.661], [-5.068, 0.074, 13.66], [-1.572, 1.364, 13.684], [-1.387, 1.207, 15.697], [-8.485, 3.965, 15.724], [-3.57, -1.286, 15.665], [-6.343, 1.757, 15.674], [-3.843, 1.532, 15.888], [-1.105, 4.047, 15.829], [-6.087, -1.048, 15.917], [-8.748, 1.196, 15.749], [-2.302, 2.562, 17.847], [-9.842, 3.927, 18.055], [-5.278, 0.858, 17.932], [-7.64, -0.237, 17.938], [-2.603, -0.272, 17.918], [-10.025, 1.031, 18.1], [-4.745, 3.51, 18.052], [-7.451, 2.557, 17.926], [-0.995, -0.168, 20.17], [-8.43, 1.24, 20.17], [-3.473, 4.055, 20.17], [-5.952, 2.647, 20.17], [-3.473, 1.24, 20.17], [-0.995, 2.647, 20.17], [-5.952, -0.168, 20.17], [-8.43, 4.055, 20.17], [-1.97, 1.494, 22.386], [-9.405, 2.901, 22.386], [-4.448, 0.086, 22.386], [-6.927, 4.308, 22.386], [-1.97, 4.308, 22.386], [-9.405, 0.086, 22.386], [-4.448, 2.901, 22.386], [-6.927, 1.494, 22.386]]}, "structure_relaxed_by_DFT": {"cell_angstrom": [[0.0, 5.63, 0.0], [-9.913, 0.0, 0.0], [0.0, 0.0, 27.886]], "elements": ["Mo", "Mo", "N", "N", "N", "N", "Mo", "Mo", "Mo", "N", "N", "N", "Mo", "Mo", "N", "Mo", "Mo", "Mo", "N", "N", "N", "N", "Mo", "Mo", "N", "N", "N", "Mo", "Mo", "Mo", "Mo", "N", "Mo", "Mo", "N", "N", "N", "N", "Mo", "Mo", "N", "N", "Mo", "N", "Mo", "Mo", "Mo", "N", "Cu", "Cu", "Cu", "Cu", "Au", "Au", "Au", "Au", "Cu", "Cu", "Cu", "Cu", "Au", "Au", "Au", "Au", "Cu", "Cu", "Cu", "Cu", "Au", "Au", "Au", "Au", "Cu", "Cu", "Cu", "Cu", "Au", "Au", "Au", "Au"], "positions_angstrom": [[-7.475, 2.851, 6.731], [-2.439, 0.038, 6.731], [-3.948, 1.352, 6.703], [-5.965, 4.166, 6.704], [-2.324, 4.293, 5.5], [-7.59, 1.477, 5.5], [-7.416, 0.028, 6.699], [-2.496, 2.845, 6.699], [-4.79, 2.734, 7.994], [-6.64, 1.51, 8.051], [-3.273, 4.325, 8.051], [-8.922, 4.244, 6.776], [-9.874, 0.001, 8.04], [-0.04, 2.817, 8.04], [-0.991, 1.43, 6.777], [-5.124, 5.549, 7.994], [-2.546, 2.806, 9.38], [-7.367, 5.621, 9.38], [-9.088, 1.361, 9.497], [-0.826, 4.176, 9.497], [-5.782, 4.176, 9.498], [-4.131, 1.361, 9.498], [-2.41, 5.621, 9.615], [-7.503, 2.806, 9.615], [-1.648, 1.518, 10.895], [-8.255, 4.343, 10.898], [-3.301, 4.183, 10.907], [-9.822, 2.834, 10.886], [-4.98, 0.033, 10.904], [-4.925, 2.85, 10.919], [-0.083, 5.648, 10.872], [-6.6, 1.368, 10.907], [-7.492, 2.826, 12.285], [-2.416, 0.012, 12.313], [-4.098, 1.381, 12.332], [-5.798, 4.198, 12.348], [-0.833, 4.154, 12.314], [-9.068, 1.352, 12.309], [-7.38, 5.632, 12.482], [-2.525, 2.818, 12.442], [-6.524, 1.552, 13.673], [-8.333, 4.245, 13.678], [-4.795, 2.884, 13.613], [-3.367, 4.322, 13.679], [-0.101, 0.024, 13.593], [-9.797, 2.84, 13.637], [-5.103, 0.084, 13.621], [-1.571, 1.442, 13.678], [-1.386, 1.408, 15.661], [-8.432, 3.982, 15.709], [-3.598, -1.387, 15.654], [-6.358, 2.097, 15.63], [-3.891, 1.426, 15.882], [-1.1, 4.182, 15.766], [-6.093, -0.789, 15.996], [-8.694, 1.162, 15.695], [-2.327, 2.627, 17.74], [-9.94, 3.962, 18.007], [-5.404, 0.934, 17.909], [-7.741, -0.188, 17.935], [-2.636, -0.263, 17.862], [-10.084, 1.062, 18.01], [-4.777, 3.474, 17.972], [-7.548, 2.617, 17.882], [-1.059, -0.171, 20.079], [-8.494, 1.237, 20.079], [-3.537, 4.052, 20.079], [-6.016, 2.644, 20.079], [-3.537, 1.237, 20.079], [-1.059, 2.644, 20.079], [-6.016, -0.171, 20.079], [-8.494, 4.052, 20.079], [-2.034, 1.491, 22.295], [-9.469, 2.898, 22.295], [-4.512, 0.083, 22.295], [-6.991, 4.306, 22.295], [-2.034, 4.306, 22.295], [-9.469, 0.083, 22.295], [-4.512, 2.898, 22.295], [-6.991, 1.491, 22.295]]}, "notes_on_the_results": {"warnings": ["The first layer's atoms have moved sideways against one another by 1.3 Å in rms, so that layer has turned or rearranged under the rest of the film, and the results are for that structure. In PET-MAD this placing takes 2.24 J/m² to part, against a median of 2.23 for all 16.", "Relaxed from where they part, the two sides would give 2.89 J/m². The work to part is less, since a side lies lower when it's relaxed as it was first made."]}, "run_times": ["search of a film's placings with PET-MAD (80 atoms): 111 s on 16 vCPUs (AMD EPYC).", "r²SCAN+rVV10 relaxation of a slab, 5 runs (32 to 80 atoms): 39 to 571 s each on 16 vCPUs (AMD EPYC, Intel Xeon)."]}